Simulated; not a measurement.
{"series": "Permittivity and gap: Ruddlesden–Popper Sr₃Zr₂O₇, as a (001) film under biaxial strain", "what_changes": "the strain", "about": "These values are gathered from the members' own records, and the series may have further members that aren't given here. A pair of members is compared in the methods that have both. The methods disagree on it if two put it in opposite orders, each by more than any stated margin, and it's otherwise too close to tell if one is within that margin. Signs are counted likewise. A percentage is null where the mean size is within the margin. Agreement between methods doesn't show that they're right.", "quantities": [{"quantity": "1000 over the static permittivity normal to the film", "methods_and_checks": ["DFT in VASP at 0 K, in small ordered cells, from structures that the learned potential PET-MAD proposed. Each functional has its own relaxations. A ferroelectric cell's permittivity is that of one frozen domain. So a dopant or strain that makes it more polar can lower it here, and yet raise it at room temperature, by bringing the Curie point nearer. No such permittivity has a check against measurements. Of the checks against measurements that bear on such cells, r²SCAN+rVV10 passed 2 and missed 1, as the members' records say."], "members": [{"member": "−2%", "note": "By formal charges, its ions' shifts give a polarisation in µC/cm² of 3.3 in r²SCAN+rVV10, 4.5 in PBEsol and 4.5 in the LDA.", "r²SCAN+rVV10": 52.3, "PBEsol": 49.0, "LDA": 52.2}, {"member": "0%", "note": "By formal charges, its ions' shifts give a polarisation in µC/cm² of 5.5 in r²SCAN+rVV10, 6.6 in PBEsol and 6.9 in the LDA.", "r²SCAN+rVV10": 55.0, "PBEsol": 52.2, "LDA": 55.0}, {"member": "+2%", "note": "By formal charges, its ions' shifts give a polarisation in µC/cm² of 7.7 in r²SCAN+rVV10, 9.1 in PBEsol and 9.3 in the LDA. Its own record lists a doubt.", "r²SCAN+rVV10": 58.6, "PBEsol": 55.6, "LDA": 59.2}], "agreement": {"margin": 0.6, "all methods": {"on_each_member's_sign": {"agree": 3, "disagree": 0}, "on_each_pair's_order": {"agree": 3, "disagree": 0}}, "PBEsol against r²SCAN+rVV10": {"on_each_member's_sign": {"agree": 3, "disagree": 0}, "on_each_pair's_order": {"agree": 3, "disagree": 0}, "mean_difference": -3.03, "mean_absolute_difference_as_percent_of_the_mean_size": 5.5, "mean_absolute_difference_in_changes_between_members_as_percent_of_their_mean_size": 7.9}, "LDA against r²SCAN+rVV10": {"on_each_member's_sign": {"agree": 3, "disagree": 0}, "on_each_pair's_order": {"agree": 3, "disagree": 0}, "mean_difference": 0.167, "mean_absolute_difference_as_percent_of_the_mean_size": 0.4, "mean_absolute_difference_in_changes_between_members_as_percent_of_their_mean_size": 11.1}}}, {"quantity": "1000 over the mean static permittivity", "methods_and_checks": ["DFT in VASP at 0 K, in small ordered cells, from structures that the learned potential PET-MAD proposed. Each functional has its own relaxations. A ferroelectric cell's permittivity is that of one frozen domain. So a dopant or strain that makes it more polar can lower it here, and yet raise it at room temperature, by bringing the Curie point nearer. No such permittivity has a check against measurements. Of the checks against measurements that bear on such cells, r²SCAN+rVV10 passed 2 and missed 1, as the members' records say."], "members": [{"member": "−2%", "note": "By formal charges, its ions' shifts give a polarisation in µC/cm² of 3.3 in r²SCAN+rVV10, 4.5 in PBEsol and 4.5 in the LDA.", "r²SCAN+rVV10": 37.4, "PBEsol": 35.9, "LDA": 38.5}, {"member": "0%", "note": "By formal charges, its ions' shifts give a polarisation in µC/cm² of 5.5 in r²SCAN+rVV10, 6.6 in PBEsol and 6.9 in the LDA.", "r²SCAN+rVV10": 37.5, "PBEsol": 35.6, "LDA": 39.3}, {"member": "+2%", "note": "By formal charges, its ions' shifts give a polarisation in µC/cm² of 7.7 in r²SCAN+rVV10, 9.1 in PBEsol and 9.3 in the LDA. Its own record lists a doubt.", "r²SCAN+rVV10": 30.4, "PBEsol": 28.5, "LDA": 33.4}], "agreement": {"margin": 0.5, "all methods": {"on_each_member's_sign": {"agree": 3, "disagree": 0}, "on_each_pair's_order": {"agree": 2, "disagree": 0, "too_close_to_tell": 1}}, "PBEsol against r²SCAN+rVV10": {"on_each_member's_sign": {"agree": 3, "disagree": 0}, "on_each_pair's_order": {"agree": 2, "disagree": 0, "too_close_to_tell": 1}, "mean_difference": -1.77, "mean_absolute_difference_as_percent_of_the_mean_size": 5.0, "mean_absolute_difference_in_changes_between_members_as_percent_of_their_mean_size": 5.6}, "LDA against r²SCAN+rVV10": {"on_each_member's_sign": {"agree": 3, "disagree": 0}, "on_each_pair's_order": {"agree": 2, "disagree": 0, "too_close_to_tell": 1}, "mean_difference": 1.97, "mean_absolute_difference_as_percent_of_the_mean_size": 5.6, "mean_absolute_difference_in_changes_between_members_as_percent_of_their_mean_size": 26.8}}}, {"quantity": "the permittivity between fields of ±1 MV/cm normal to the film", "methods_and_checks": ["DFT in VASP at 0 K, in small ordered cells, from structures that the learned potential PET-MAD proposed. Each functional has its own relaxations. For such cells it has no check against measurements."], "members": [{"member": "−2%", "r²SCAN+rVV10": 19.1, "PBEsol": 20.5, "LDA": 19.2}, {"member": "0%", "r²SCAN+rVV10": 18.2, "PBEsol": 19.1, "LDA": 18.2}, {"member": "+2%", "note": "Its own record lists a doubt.", "r²SCAN+rVV10": 17.1, "PBEsol": 17.9, "LDA": 16.9}], "agreement": {"margin": 0.6, "all methods": {"on_each_member's_sign": {"agree": 3, "disagree": 0}, "on_each_pair's_order": {"agree": 3, "disagree": 0}}, "PBEsol against r²SCAN+rVV10": {"on_each_member's_sign": {"agree": 3, "disagree": 0}, "on_each_pair's_order": {"agree": 3, "disagree": 0}, "mean_difference": 1.03, "mean_absolute_difference_as_percent_of_the_mean_size": 5.7, "mean_absolute_difference_in_changes_between_members_as_percent_of_their_mean_size": 30.0}, "LDA against r²SCAN+rVV10": {"on_each_member's_sign": {"agree": 3, "disagree": 0}, "on_each_pair's_order": {"agree": 3, "disagree": 0}, "mean_difference": -0.0333, "mean_absolute_difference_as_percent_of_the_mean_size": 0.6, "mean_absolute_difference_in_changes_between_members_as_percent_of_their_mean_size": 15.0}}}, {"quantity": "the gap, in eV", "methods_and_checks": ["DFT in VASP at 0 K, in small ordered cells, from structures that the learned potential PET-MAD proposed. Each functional has its own relaxations, but for the hybrids and any G₀W₀, which are on the r²SCAN+rVV10 structures. Of the checks against measurements that bear on such cells, HSE06 passed 1 and missed none, as the members' records say."], "members": [{"member": "−2%", "r²SCAN+rVV10": 4.42, "PBEsol": 3.88, "LDA": 3.88, "HSE06": 5.48, "dielectric-dependent hybrid": 6.03}, {"member": "0%", "r²SCAN+rVV10": 4.34, "PBEsol": 3.78, "LDA": 3.8, "HSE06": 5.4, "dielectric-dependent hybrid": 5.96}, {"member": "+2%", "note": "Its own record lists a doubt.", "r²SCAN+rVV10": 4.06, "PBEsol": 3.53, "LDA": 3.56, "HSE06": 5.12, "dielectric-dependent hybrid": 5.69}], "agreement": {"margin": 0.02, "all methods": {"on_each_member's_sign": {"agree": 3, "disagree": 0}, "on_each_pair's_order": {"agree": 3, "disagree": 0}}, "PBEsol against r²SCAN+rVV10": {"on_each_member's_sign": {"agree": 3, "disagree": 0}, "on_each_pair's_order": {"agree": 3, "disagree": 0}, "mean_difference": -0.543, "mean_absolute_difference_as_percent_of_the_mean_size": 12.7, "mean_absolute_difference_in_changes_between_members_as_percent_of_their_mean_size": 8.3}, "LDA against r²SCAN+rVV10": {"on_each_member's_sign": {"agree": 3, "disagree": 0}, "on_each_pair's_order": {"agree": 3, "disagree": 0}, "mean_difference": -0.527, "mean_absolute_difference_as_percent_of_the_mean_size": 12.3, "mean_absolute_difference_in_changes_between_members_as_percent_of_their_mean_size": 11.1}, "HSE06 against r²SCAN+rVV10": {"on_each_member's_sign": {"agree": 3, "disagree": 0}, "on_each_pair's_order": {"agree": 3, "disagree": 0}, "mean_difference": 1.06, "mean_absolute_difference_as_percent_of_the_mean_size": 24.8, "mean_absolute_difference_in_changes_between_members_as_percent_of_their_mean_size": 0.0}, "dielectric-dependent hybrid against r²SCAN+rVV10": {"on_each_member's_sign": {"agree": 3, "disagree": 0}, "on_each_pair's_order": {"agree": 3, "disagree": 0}, "mean_difference": 1.62, "mean_absolute_difference_as_percent_of_the_mean_size": 37.9, "mean_absolute_difference_in_changes_between_members_as_percent_of_their_mean_size": 5.6}}}]}